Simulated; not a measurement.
{"material": "amorphous Ti₆₉Bi₃₁ oxide", "nominal_atomic_percent": {"Bi": 10.9, "O": 64.85, "Ti": 24.25}, "how_its_cells_were_made": "The learned potential PET-MAD-S 1.6 cooled 6 melts of about 99 atoms (starting temperature 3400 to 3900 K) at 75 to 87 K/ps, with its pressure corrected to DFT's, to 45% of their starting temperature, and then to 300 K in a few ps. VASP, in r²SCAN+rVV10 without spin, then relaxed each glass's atoms and volume at 0 K. Springs kept the hot anions from pairing. So fast a quench leaves more disorder than a real glass has, and the composition may really crystallise or unmix.", "cell": "Number 6 of 6. One cell's values scatter about the glass's.", "atoms_in_the_cell": {"Bi": 10, "O": 63, "Ti": 24}, "structure": {"method": "A learned potential's quench, last relaxed in r²SCAN+rVV10 by our DFT code.", "cubic_cell_side_angstrom": 10.743, "positions_angstrom": {"Bi": [[6.56, 10.59, 2.38], [2.3, 9.46, 7.04], [4.38, 4.16, 2.85], [4.1, 6.59, 5.58], [0.01, 3.62, 10.63], [7.74, 4.18, 9.46], [10.45, 2.75, 7.16], [7.3, 7.9, 0.2], [3.05, 2.5, 8.08], [10.47, 10.67, 2.02]], "O": [[3.5, 5.52, 9.14], [3.68, 2.46, 1.05], [7.41, 10.42, 8.72], [4.82, 9.91, 4.62], [8.28, 1.47, 2.85], [6.03, 3.98, 0.8], [10.15, 1.07, 0.22], [8.1, 6.67, 8.54], [2.71, 7.34, 7.71], [0.94, 1.11, 7.82], [3.36, 8.09, 3.04], [7.36, 4.32, 3.35], [6.06, 1.78, 1.72], [7.3, 4.47, 7.2], [5.79, 1.99, 4.51], [5.08, 2.63, 6.75], [2.77, 4.99, 6.51], [1.36, 1.34, 2.22], [10.52, 1.32, 4.33], [2.03, 1.53, 10.03], [7.72, 10.14, 4.36], [3.53, 5.36, 1.19], [1.49, 6.93, 5.1], [4.74, 3.3, 9.46], [5.56, 6.43, 10.38], [3.66, 0.53, 7.3], [8.35, 6.32, 5.44], [5.64, 8.49, 1.43], [3.08, 0.94, 4.53], [1.88, 3.51, 3.42], [10.14, 8.17, 10.17], [9.63, 5.24, 9.81], [10.63, 5.01, 4.83], [9.39, 2.66, 9.14], [10.01, 8.21, 7.29], [5.41, 6.13, 2.66], [3.13, 5.5, 3.94], [5.59, 4.97, 5.15], [9.22, 0.15, 6.32], [4.34, 8.97, 7.64], [3.84, 10.6, 1.92], [3.26, 7.82, 10.7], [1.11, 3.85, 8.56], [5.71, 8.71, 9.48], [1.28, 10.03, 0.58], [6.18, 7.57, 4.78], [6.07, 0.01, 6.59], [4.78, 0.56, 9.87], [5.44, 6.57, 7.54], [7.88, 7.09, 2.35], [0.15, 5.94, 7.3], [9.76, 10.51, 8.93], [1.47, 9.68, 3.71], [1.1, 6.52, 9.64], [1.0, 7.5, 1.69], [1.55, 2.91, 5.79], [7.93, 10.21, 0.67], [7.41, 8.53, 6.84], [10.18, 7.88, 4.12], [8.78, 3.59, 0.92], [1.65, 9.46, 9.01], [8.12, 2.53, 5.58], [7.13, 1.96, 10.05]], "Ti": [[1.53, 1.92, 4.18], [1.13, 7.87, 3.53], [1.69, 4.71, 4.91], [8.43, 0.65, 10.01], [5.47, 10.26, 8.45], [4.36, 7.42, 8.9], [4.59, 4.9, 10.52], [8.71, 1.1, 4.72], [1.88, 5.67, 8.1], [8.85, 9.65, 7.49], [4.27, 7.31, 1.6], [3.33, 9.94, 3.48], [5.36, 2.08, 10.73], [0.72, 0.23, 9.51], [7.22, 6.42, 6.99], [6.53, 9.27, 5.41], [4.78, 1.03, 5.64], [7.08, 6.23, 3.61], [7.49, 3.1, 2.04], [2.67, 1.01, 0.97], [10.06, 6.9, 8.88], [10.22, 6.66, 5.57], [6.4, 3.45, 5.79], [1.33, 8.07, 0.01]]}}, "density": {"method": "The volume that VASP's r²SCAN+rVV10 gave after the learned potential's quench.", "known_error": "It was 4% from the measured density (root mean square) in 45 oxide glasses and dense films.", "g_per_cm3": 5.69}, "thermal_conductivity": {"method": "Calculated by the harmonic theory of Allen and Feldman, in r²SCAN+rVV10 without spin, by our plane-wave PAW DFT code. That relaxed the cell's atoms again at its volume, to 0.003 eV/Å, and found its force constants by perturbation theory, at 500 eV and Γ. They were interpolated to 4×4×4 wavevectors, with the long-ranged forces of the Born charges. A mode's diffusivity sums its couplings to the others by the heat flux, and we gave that sum's delta function a Gaussian's standard deviation of 1.2 meV, which is four spacings of the lower half of the modes. The modes have Bose–Einstein statistics, and the structure is frozen at every temperature. Anharmonicity, the long free paths of sound waves, any electrons' heat and a film's interfaces are left out.", "known_error": "It usually reads low, and it failed its check on films. For about 55 bulk oxide glasses at room temperature, it gave a median 0.8 of the measured value, and 0.65 to 1.1 for eight in ten. About a quarter of those were measured as diffusivities, which we multiplied by our own heat capacities. For 19 oxide and nitride films the median was 0.8 too, but that range was 0.5 to 1.6, and it predicted the changes between one laboratory's films no better than assuming none. In–Zn and In–Ga–Zn oxides read 0.45 to 0.75, and no oxide of Hf or Zr could be checked. Other temperatures are nearly unchecked, and the cold values can be much lower still, as Si₃N₄'s was at 100 K.", "at_300_k_w_per_m_k": 0.934, "along_x_y_and_z_at_300_k_w_per_m_k": [0.913, 0.972, 0.917], "by_temperature_w_per_m_k": {"100 K": 0.414, "150 K": 0.613, "200 K": 0.758, "250 K": 0.861, "300 K": 0.934, "400 K": 1.02, "500 K": 1.07, "600 K": 1.11}}, "dielectric_response": {"method": "Perturbation theory in r²SCAN+rVV10 by our DFT code, on a shifted 2×2×2 mesh, with the ions' part from the harmonic modes at Γ. One soft mode can dominate that part in a cell.", "known_error": "These weren't themselves checked against measurements. In 356 oxide cells both constants were a median 2% above those of a method in VASP, whose static constant erred by about 25% against measured oxides. That one was 1.6 to 1.8 times too high for five of nine films with much La or Zr, and only 0.4 to 0.6 of the four highest measured constants, those of Nb₂O₅, SrTa₂O₆, LaLuO₃ and a bismuth borate.", "electronic_dielectric_constant": 5.53, "static_dielectric_constant": 33.2, "mean_born_charges_e": {"Bi": 4.54, "O": -2.69, "Ti": 5.18}}, "run_times": ["r²SCAN+rVV10 relaxation, perturbation theory with a field and Allen–Feldman sums in our DFT code (97 atoms): 705 s on 16 vCPUs (AMD EPYC)."]}